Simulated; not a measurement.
{"subject": "Si₃Ge with Se on 6.25% of the Ge sites (7.5×10²⁰ cm⁻³)", "series": ["Dopants on 6.25% of the Ge sites of Si₃Ge (7.5×10²⁰ cm⁻³)", "Se on Ge in Si₃Ge"], "host": {"name": "Si₃Ge", "space_group": "P-4m2", "conventional_vectors_ang": {"a": [0.0, -3.886, 0.0], "b": [3.886, 0.0, 0.0], "c": [0.0, 0.0, 5.493]}, "about": "Its lattice was relaxed beforehand in our DFT code, with r²SCAN. It's an ordered model of an alloy whose real crystals are usually disordered.", "conduction_edge_at": "M", "valence_edge_at": "Γ"}, "cell": {"about": "One neutral dopant in a periodic cell with the undoped lattice, so the dopants form an ordered array, all of them substitutional, with no pairs, clusters or compensating defects. It doesn't show whether so much can be dissolved, or how much of it would be active in a real sample. In particular, one neutral dopant can't form a negative DX centre by taking another's electron.", "formula": "Ge15Si48Se", "nearest_dopants_apart_ang": 11.0, "vectors_ang": [[0.0, 0.0, -10.985], [7.771, 7.771, 5.493], [7.771, -7.771, -5.493]]}, "structure": {"method": "r²SCAN in VASP 6.6.1 (our patched build), on a k-mesh of 3×3×3, through Γ, with our own optimiser. PBEsol first relaxed 6 starts with no symmetry in a cell of 64 atoms: the dopant on its site, with its neighbours moved out or in, with a bond broken in either of two ways, and shaken. r²SCAN then relaxed the lowest few there, each with the symmetry that it nearly had, and the best once more with no symmetry and a bond stretched. A form with less symmetry is taken only if it's lower by about 0.03 eV. In r²SCAN, a dopant whose valence differs from the replaced atom's began with a moment, and unless one is given lost it, or was lower without it. A hybrid's own relaxation, which wasn't run, might trap a carrier that this leaves free.", "known_error": "The search can miss a lower form for a dopant with two or more spare electrons. ", "site": "Ge site, beside 4 Si", "point_group": "-42m", "keeps_the_site's_symmetry": true, "dopant's_move_ang": 0.0, "bonds_ang": ["Si 2.550", "Si 2.550", "Si 2.550", "Si 2.550"], "the_replaced_atom's_bonds_ang": ["Si 2.396", "Si 2.396", "Si 2.396", "Si 2.396"], "atoms_near_the_dopant_ang": ["Se 0.000 0.000 0.000", "Si 0.000 2.063 1.499", "Si 2.063 0.000 -1.499", "Si -2.063 0.000 -1.499", "Si 0.000 -2.063 1.499", "Ge 3.898 0.000 0.017", "Ge -3.898 0.000 0.017", "Ge 0.000 3.898 -0.017", "Ge 0.000 -3.898 -0.017", "Si 1.963 1.939 2.761", "Si -1.963 1.939 2.761", "Si -1.939 -1.963 -2.761", "Si 1.939 -1.963 -2.761", "Si 1.939 1.963 -2.761", "Si -1.939 1.963 -2.761", "Si -1.963 -1.939 2.761", "Si 1.963 -1.939 2.761"]}, "lattice_strain": {"method": "r²SCAN in VASP 6.6.1 (our patched build): the doped cell's stress, less the undoped cell's and corrected for the plane waves' cutoff and the forces left on its atoms, over the host's stiffness. This is the strain that would free the cell, to first order, averaged over the dopant's orientations. It includes the free carriers' own effect. The bands below are at the undoped lattice, and the gap's further change is the undoped host's under this strain, in r²SCAN.", "known_error": "Against measured lattices, for 17 dopants in Si, Ge, diamond, GaAs, GaSb and two oxides, the median error in the strain over the dopants' density was 0.25 Å³, or 9%, with every sign right, which passed our check. In those oxides, Nb's in SrTiO₃ was 1% too large, and Sn's in In₂O₃ 37% too small. It has no layered host. ", "mean_linear_strain_percent": 0.057, "by_axis_percent": {"across c": -0.029, "along c": 0.229}, "linear_strain_over_the_dopants'_density_ang3": 0.76, "gap's_further_change_eV": -0.011}, "bands": {"method": "Each method is a self-consistent run in VASP 6.6.1 (our patched build) on the structure above, with a Gaussian smearing of 0.08 eV and no spin–orbit coupling. Our own script unfolds its orbitals by projecting them on the host's Bloch states. A doped cell's band edge is where most of the weight of the host's edge state has gone, so the dopant's own states may lie in the gap beyond it. Where the dopant splits degenerate states, an edge or valley is the mean of those that fold onto one k-point of the cell. Changes are from the same cell with no dopant, and an edge's own shift is against the mean potential at the cores of the host's atoms beyond the dopant's neighbours. A share on an atom is that of the weight within all the atoms' spheres. Carriers count as free where over half of their orbital (or 35%, if that gives a whole number of them) lies on the host's few states nearest the edge, or nearly all on its nearest dozen, and the edge itself holds some. Two filled orbitals that share one such state evenly count as one. The plane waves reach 330 eV, with the PAW files Ge_GW, Se_GW and Si_GW. Levels are from the doped cell's valence edge, and their ranges are over the k-points that were run. The dopant's own are the states with over a quarter of their weight on it, within the energies that were looked at. For these levels, an edge that isn't well defined is taken as the undoped cell's, aligned by the potential at the cores, or, in a cell with no free carriers or partly filled band, as its lowest empty level, if that is higher.", "known_error": "Which of a dopant's carriers are bound, and its own levels, weren't checked against measurements, and one dopant in a cell can't be a mixture of charge states. Mo on 6.25% of In₂O₃'s In sites has no free electrons here in HSE06, though measured Mo-doped films have 2 to 5×10²⁰ cm⁻³. In our tests on F in ZnO and Al in Si, a cutoff of 620 eV with finer grids moved the meta-GGAs' change of gap, Fermi level and mass by at most 1%. For Al in 54 atoms of Si, a finer k-mesh moved HSE06's by 3%, 1% and under 1%. The array's shape matters. For 147 dopants in two shapes of cell, scaled to one concentration, r²SCAN's change of gap differed by a median of 0.012 eV (28% of it), and for one in ten by over 0.04 eV, or more than its own size.", "HSE06, a screened hybrid": {"k_mesh": "2×2×2, shifted off Γ", "spin": "It was run without spin.", "outcome": "The dopant mixes so strongly with the host's conduction band that its electrons are neither clearly free nor clearly bound, so they are given no number, Fermi level or mass.", "undoped_gap_eV": 0.908, "conduction_edge": {"note": "It isn't well defined, since the dopant spreads its weight over levels that lie well apart.", "split_between": [{"shift_eV": -0.46, "weight_percent": 68}, {"shift_eV": 0.217, "weight_percent": 22}]}, "valence_edge": {"shift_eV": -0.096, "weight_kept_percent": 97, "on_the_dopant_percent": 1.9}, "gap_between_the_cell's_filled_and_empty_bands_at_the_k_points_run_eV": -0.061, "next_valleys": [{"band": "conduction", "at": "0.33 of the way from Γ to Z", "from_the_edge_when_undoped_eV": 0.179, "change_eV": null}], "impurity_bands_in_the_gap": [{"range_at_its_few_k_points_eV": [0.54, 1.16], "on_the_dopant_percent": 12, "on_its_neighbours_percent": 34, "can_hold_electrons": 2}], "energies_looked_at_eV": [-1.1, 2.7], "notes": ["The cell's own gap is negative, as its filled and empty bands overlap.", "Its k-mesh is too coarse to give a wide band's mean level or filling, and may part one such band into several entries."]}, "r²SCAN, a meta-GGA": {"k_mesh": "6×6×6, shifted off Γ", "spin": "It was run without spin.", "outcome": "The dopant mixes so strongly with the host's conduction band that its electrons are neither clearly free nor clearly bound, so they are given no number, Fermi level or mass.", "undoped_gap_eV": 0.553, "conduction_edge": {"note": "It isn't well defined, since the dopant spreads its weight over levels that lie well apart.", "split_between": [{"shift_eV": -0.34, "weight_percent": 72}, {"shift_eV": 0.232, "weight_percent": 19}]}, "valence_edge": {"shift_eV": -0.1, "weight_kept_percent": 96, "on_the_dopant_percent": 2.0}, "gap_between_the_cell's_filled_and_empty_bands_at_the_k_points_run_eV": -0.146, "next_valleys": [{"band": "conduction", "at": "0.33 of the way from Γ to Z", "from_the_edge_when_undoped_eV": 0.189, "change_eV": null}], "notes": ["The cell's own gap is negative, as its filled and empty bands overlap."]}, "TASK, a meta-GGA made for band gaps": {"k_mesh": "6×6×6, shifted off Γ", "spin": "It was run without spin.", "outcome": "The dopant mixes so strongly with the host's conduction band that its electrons are neither clearly free nor clearly bound, so they are given no number, Fermi level or mass.", "undoped_gap_eV": 0.757, "conduction_edge": {"note": "It isn't well defined, since the dopant spreads its weight over levels that lie well apart.", "split_between": [{"shift_eV": -0.407, "weight_percent": 73}, {"shift_eV": 0.28, "weight_percent": 19}]}, "valence_edge": {"shift_eV": -0.109, "weight_kept_percent": 97, "on_the_dopant_percent": 2.0}, "gap_between_the_cell's_filled_and_empty_bands_at_the_k_points_run_eV": -0.096, "next_valleys": [{"band": "conduction", "at": "0.33 of the way from Γ to Z", "from_the_edge_when_undoped_eV": 0.254, "change_eV": null}], "notes": ["The cell's own gap is negative, as its filled and empty bands overlap."]}, "LAK, a meta-GGA made for gaps and bonding": {"k_mesh": "6×6×6, shifted off Γ", "spin": "It was run without spin.", "outcome": "The dopant mixes so strongly with the host's conduction band that its electrons are neither clearly free nor clearly bound, so they are given no number, Fermi level or mass.", "undoped_gap_eV": 0.929, "conduction_edge": {"note": "It isn't well defined, since the dopant spreads its weight over levels that lie well apart.", "split_between": [{"shift_eV": -0.387, "weight_percent": 67}, {"shift_eV": 0.218, "weight_percent": 23}]}, "valence_edge": {"shift_eV": -0.097, "weight_kept_percent": 97, "on_the_dopant_percent": 1.8}, "gap_between_the_cell's_filled_and_empty_bands_at_the_k_points_run_eV": -0.079, "next_valleys": [{"band": "conduction", "at": "0.33 of the way from Γ to Z", "from_the_edge_when_undoped_eV": 0.156, "change_eV": null}], "impurity_bands_in_the_gap": [{"mean_eV": 0.98, "range_eV": [0.64, 1.18], "filled_percent": 97, "on_the_dopant_percent": 13, "on_its_neighbours_percent": 36, "can_hold_electrons": 2}], "energies_looked_at_eV": [-1.1, 2.6], "notes": ["The cell's own gap is negative, as its filled and empty bands overlap."]}}, "run_times": ["PBEsol relaxation of a doped cell in VASP, 6 runs (64 atoms): 212 to 416 s each on 8 vCPUs (AMD EPYC, Intel Xeon).", "r²SCAN relaxation of a doped cell in VASP, 2 runs (64 atoms): 498 to 577 s each on 16 vCPUs (AMD EPYC, Intel Xeon).", "r²SCAN relaxation of a doped cell in VASP (64 atoms): 623 s on 32 vCPUs (AMD EPYC).", "r²SCAN bands of the doped cell in VASP (64 atoms): 513 s on 32 vCPUs (AMD EPYC).", "r²SCAN stress of the doped cell in VASP (64 atoms): 721 s on 32 vCPUs (AMD EPYC).", "r²SCAN stress of the undoped cell in VASP (64 atoms): 1,461 s on 32 vCPUs (AMD EPYC).", "r²SCAN bands of the undoped cell in VASP (64 atoms): 758 s on 32 vCPUs (Intel Xeon).", "r²SCAN bands of the undoped cell with carriers in a uniform background in VASP (64 atoms): 634 s on 32 vCPUs (AMD EPYC).", "TASK bands of the doped cell in VASP (64 atoms): 476 s on 32 vCPUs (AMD EPYC).", "TASK bands of the undoped cell in VASP (64 atoms): 634 s on 32 vCPUs (AMD EPYC).", "TASK bands of the undoped cell with carriers in a uniform background in VASP (64 atoms): 833 s on 32 vCPUs (AMD EPYC).", "LAK bands of the doped cell in VASP (64 atoms): 580 s on 32 vCPUs (Intel Xeon).", "LAK bands of the undoped cell in VASP (64 atoms): 588 s on 32 vCPUs (Intel Xeon).", "LAK bands of the undoped cell with carriers in a uniform background in VASP (64 atoms): 656 s on 32 vCPUs (AMD EPYC).", "HSE06 bands of the doped cell in VASP (64 atoms): 1,934 s on 32 vCPUs (AMD EPYC).", "HSE06 bands of the undoped cell in VASP (64 atoms): 1,967 s on 32 vCPUs (AMD EPYC).", "HSE06 bands of the undoped cell with carriers in a uniform background in VASP (64 atoms): 1,693 s on 32 vCPUs (Intel Xeon)."]}